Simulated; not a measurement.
{"formula": "Cs2Pu3S6", "space_group": "C2/m", "property": "relaxed structure and formation energy", "method": {"name": "r²SCAN+rVV10", "program": "dft", "known_error": "On compounds of Pa to Cm in our tests, with or without rVV10, it missed over 50 measured formation enthalpies by 0.07 to 0.08 eV per atom and 147 volumes by 2.2% on average."}, "notes": ["A learned potential took the relaxation's first steps, and DFT finished it. No distortion of lower symmetry was looked for, except any that an order of spins or orbitals brings, so the crystal may be unstable against one.", "The values with spin–orbit coupling rest on a further run, with no atom moved and the spins started along c. All the others leave it out. With Pa to Cm we haven't tested the coupling's effect on the formation energy against measurement, and it can differ much between functionals and between programs.", "The hull is built from a list of measured and predicted phases of these elements, in the same method. Most of those were relaxed by a learned potential and then loosely by DFT, which in a few left the potential's cell as it was.", "In our tests the cohesive energies of Th to Cm missed by up to 1 eV per atom.", "The density takes Pu's mass number as 244.", "A label such as Pu1 counts that element's sites, in the structure's order.", "The formation energy is relative to bcc Cs, distorted δ-Pu (not its usual form, antiferromagnetic in r²SCAN+rVV10, unlike the real metal) and orthorhombic S₈.", "Our list of phases has no other structure of this formula, so none was compared.", "A partly filled 5f shell has several states in r²SCAN, and a calculation can end in one that is up to 0.1 eV per atom above the lowest, with another gap and another ranking of the magnetic orders.", "The moments on plutonium are the spins alone, without the orbital moment, which opposes the spin and is usually as large or larger. The real moments on plutonium, and their order, may be quite different, or they may vanish. With five 5f electrons plutonium's real moment is about 1 μB at most, and with six it is zero, so a larger spin here doesn't mean a larger real moment.", "Plutonium has no stable isotope, so this crystal is radioactive.", "r²SCAN+rVV10 can choose the wrong magnetic order, or give one to a crystal that really has none."], "caution": "Some of these results are doubtful; see the notes after them.", "structure": {"cell": {"a": 7.104, "b": 12.248, "c": 8.432, "beta": 106.07}, "sites": [["Cs", "4g", 0, 0.1661, 0], ["Pu", "2c", 0, 0, 0.5], ["Pu", "4h", 0, 0.3341, 0.5], ["S", "4i", 0.2757, 0, 0.3236], ["S", "8j", 0.2263, 0.1694, 0.6771]], "relaxed_in": "r²SCAN+rVV10", "before_relaxation": {"source": "a calculated one from the Alexandria database", "space_group": "C2/m", "cell": {"a": 7.06, "b": 12.227, "c": 8.52, "beta": 106.02}, "sites": [["Cs", "4g", 0, 0.1667, 0], ["Pu", "2c", 0, 0, 0.5], ["Pu", "4h", 0, 0.3338, 0.5], ["S", "4i", 0.2743, 0, 0.3271], ["S", "8j", 0.2236, 0.1674, 0.6729]]}}, "values": {"formation_energy_eV_per_atom": -1.93, "energy_above_hull_meV_per_atom": 0, "cohesive_energy_eV_per_atom": 4.76, "band_gap_eV": 0.07, "gap_is_direct": true, "least_direct_gap_eV": 0.07, "density_g_per_cm3": 5.61, "volume_Å3_per_atom": 32.04, "magnetic_order": "ferromagnetic", "kind_of_order_is_decided_in_this_method": false, "net_moment_μB_per_formula_unit": 14.0, "formation_energy_with_spin_orbit_eV_per_atom": -1.926, "band_gap_with_spin_orbit_eV": 0.0, "dimensions_of_bonding": 3, "is_polar": false, "nearest_neighbours_Å": {"Pu–S": 2.75, "Cs–S": 3.51}, "neighbours": {"Cs": "6 S (2 at 3.51, 2 at 3.52 and 2 at 3.53 Å)", "Pu1": "6 S (2 at 2.77 and 4 at 2.79 Å) [PuS₆ octahedron, angles 84 to 96°]", "Pu2": "6 S (4 at 2.75 and 2 at 2.76 Å) [PuS₆ octahedron, angles 84 to 96°]", "S1": "3 Pu (2 at 2.75 and 1 at 2.77 Å) and 2 Cs at 3.53 Å", "S2": "3 Pu (1 at 2.75, 1 at 2.76 and 1 at 2.79 Å) and 2 Cs at 3.51 and 3.52 Å"}, "lowest_mixture_of_other_formulas": [{"formula": "CsPuS2", "space_group": "P6_3/mmc", "share_of_atoms": 0.675, "formation_energy_eV_per_atom": -1.956, "structure_is_from": "Alexandria"}, {"formula": "Pu3S5", "space_group": "Pnma", "share_of_atoms": 0.208, "formation_energy_eV_per_atom": -2.043, "structure_is_by_analogy": true}, {"formula": "CsPu2S6", "space_group": "Immm", "share_of_atoms": 0.117, "formation_energy_eV_per_atom": -1.545, "structure_is_by_analogy": true}], "energy_above_that_mixture_meV_per_atom": -4}, "notes_on_the_results": {"notes": ["Through its 6 S, each Pu shares edges with 6 Pu. That count leaves out Cs.", "The relaxed crystal is itself among the listed phases, one from Alexandria.", "The magnetic order is undecided, since the lowest states are too close to rank with confidence.", "The band gap is direct, at the zone-boundary point k = (0.5, 0.5, 0). Both edges of the gap belong to the majority spin. The valence bands are as high at a point near k = (0.07, 0.73, 0.36), to within 0.01 eV. r²SCAN puts the filled 5f levels of plutonium too high and the empty ones too low, so the real gap may be much wider than r²SCAN's. Here k is in the reciprocal axes of the conventional cell.", "With spin–orbit coupling any gap is at most 0.02 eV."]}, "run_times": {"relaxation_and_ground_state": ["The learned potential PET-OMat, first guess at the structure, which DFT may not use (11 atoms): 7 s on 4 vCPUs (Intel Xeon).", "r²SCAN+rVV10 single point (11 atoms, 30 k-points, spin-polarised): 3.5 min on 4 vCPUs (Intel Xeon).", "r²SCAN+rVV10 single point, 27 runs (spin-polarised): from 23 s (11 atoms, 100 k-points, light settings) to 13 min (22 atoms, 144 k-points) on 16 vCPUs, summing to 1.8 h.", "r²SCAN+rVV10 relaxation, 5 runs (spin-polarised): from 2.5 min (11 atoms, 63 k-points, 5 steps) to 9.6 min (22 atoms, 144 k-points, 2 steps) on 16 vCPUs (Intel Xeon), summing to 33 min.", "r²SCAN+rVV10 relaxation, 2 runs (22 atoms, 64 k-points, spin-polarised, 5 steps): 19 to 27 min each on 32 vCPUs (Intel Xeon).", "r²SCAN+rVV10 relaxation, with its SCF unconverged, 2 runs (22 atoms, 64 k-points, spin-polarised): 3.6 to 7.4 min each on 16 vCPUs.", "r²SCAN+rVV10 single point with band energies, 3 runs (11 atoms, spin-polarised): from 73 s (100 k-points, bands at 17 k-points) to 3.1 min (288 k-points, bands at 219 k-points) on 16 vCPUs (AMD EPYC), summing to 6.9 min.", "r²SCAN+rVV10+SOC single point with band energies (11 atoms, 100 k-points, bands at 17 k-points): 7.5 min on 16 vCPUs (AMD EPYC).", "Together these used 69 vCPU-hours."]}}